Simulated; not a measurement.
{"formula": "MnRuSi2", "space_group": "Pmma", "property": "magnetocrystalline anisotropy and orbital moments", "method": {"name": "r²SCAN with spin–orbit coupling, in the projected form, by second variation, summed by tetrahedra", "program": "dft", "known_error": "On 20 ferromagnetic metals in our tests, given their measured structures and orders, it had the measured easy direction for 16 and the anisotropy constant within a factor of two for 10, but another order can reverse its sign. r²SCAN has no unique form for spins that can tilt. On 60 random magnets with small cells, in the DFT code but with smearing, older PAW data and coarser k-meshes, the spin–orbit part in its multicollinear form, which we trust less, differed from the projected form's by a median of 21%, and had the other sign for 6. In the projected form, second variation came within 10% of self-consistent runs for 56 of the 58 of those that had both."}, "notes": ["The anisotropy is for 0 K, and includes the dipolar energy. We haven't tested the orbital moments against measurements.", "An element's sites are numbered as they come in the structure.", "The remaining notes are on the crystal's structure and ground state.", "r²SCAN can give a metal moments that are too large, or that the real one lacks, and can choose the wrong order."], "values": {"anisotropy_constant_MJ_per_m3": 0.13, "anisotropy_energy_meV_per_magnetic_atom": 0.037, "easy_axis": "a", "hard_axis": "b", "direction_is_clear_of_the_k_point_error": true, "spin_magnetisation_T": 0.17, "orbital_moments_μB": {"spins along a": {"Mn": 0.017}, "spins along c": {"Mn": 0.019}}}, "structure": {"cell": {"a": 4.034, "b": 2.856, "c": 8.022}, "sites": [["Mn", "2e", 0.25, 0, 0.1207], ["Ru", "2e", 0.25, 0, 0.6281], ["Si", "2f", 0.25, 0.5, 0.3624], ["Si", "2f", 0.25, 0.5, 0.8854]], "relaxed_in": "r²SCAN", "starting_structure": "a calculated one from the Alexandria database"}, "ground_state": {"method": "r²SCAN", "program": "dft", "energy_above_hull_meV_per_atom": 141, "magnetic_order": "ferromagnetic"}, "notes_on_the_results": {"notes": ["Spin–orbit coupling is added to the collinear state by second variation. In r²SCAN the spin moments within atomic spheres are Mn 0.76, Si2 −0.05 μB.", "The easiest direction is a. Spins along c cost 0.0374 meV per magnetic atom more, and along b, the hardest, 0.0411. The barrier between the first two is K = 0.130 MJ/m³, to within about 0.038 from the k-points and how they are summed.", "In meV per magnetic atom, the energy along c less that along a is made of +0.0338 from spin–orbit coupling in second variation with smearing, +0.0018 from removing the smearing and +0.0018 from the dipolar fields between the atoms (without a sample's shape). Half the change in each element's spin–orbit energy is Mn +0.0146, Ru +0.0189, Si +0.0002. That splits what two elements cause together equally between them, and would add up to the first part if second order were exact.", "Orbital moments are means over a site's atoms, projected on orthogonalised (Löwdin) atomic orbitals, in second variation, and positive where parallel to the atom's spin.", "The anisotropy field 2|K|/M would be 1.88 T and the hardness 2.33, but no field, magnetic hardness or energy product is given as a value where μ₀M is under 0.2 T.", "The dipolar part is summed over the spin density of the run without spin–orbit coupling. It leaves out each atom's field on itself, taking an atom to be all the points that lie nearest to it. With touching spheres as the atoms, it would be +0.0019 meV per magnetic atom, in place of +0.0018.", "In its projected form, r²SCAN sees the spin density only along the direction that is being tested, so a tilt of the spins away from that direction has no exchange field.", "The finest k-mesh has 15,795 points. The directions' energies are summed on it by tetrahedra, which have no smearing but converge more slowly with the k-mesh. The density, the spin and orbital moments and the elements' shares have a Gaussian smearing of 0.1 eV. The PAW data and the cutoff, of 528 eV, are the defaults of the DFT code."]}, "run_times": {"this_property": ["r²SCAN single point (8 atoms, 585 k-points, spin-polarised): 17 s on 4 vCPUs (Intel Xeon).", "NumPy and SciPy, dipolar sum over the spin density: 3 s on 4 vCPUs (Intel Xeon).", "r²SCAN single point with force-theorem magnetic anisotropy, continued from the converged state, 2 runs (8 atoms, 585 k-points, spin-polarised): 3.0 min (4,680-point k-mesh for the non-self-consistent bands) and 6.8 min (15,795-point k-mesh for the non-self-consistent bands) on 4 vCPUs (Intel Xeon).", "Together these used 41 vCPU-minutes."]}}